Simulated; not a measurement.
{"formula": "C9H27Ge4", "space_group": "R-3", "property": "effective masses", "method": {"name": "r²SCAN+rVV10 without spin–orbit coupling or phonons, as the bare bands' conductivity masses, averaged over each edge's carriers at 300 K", "program": "The DFT code and BoltzTraP2 26.3.1"}, "notes": ["A carrier's mass is the harmonic mean over directions.", "The distance to the next band is the least at one k-point, among the states within 0.1 eV of the edge.", "A density-of-states mass gives the effective density of states at 300 K, and can lie under the conductivity mass where a band isn't parabolic.", "Coordinates of k are in the reciprocal axes of the conventional cell.", "The remaining notes are on the crystal's structure and ground state.", "In a crystal of molecules, the gap in r²SCAN+rVV10 was typically 35 to 45% narrower than by G₀W₀ in our tests."], "caution": "Some of these results are doubtful; see the notes after them.", "values": {"electron_mass_mₑ": 0.88, "electron_masses_by_direction_mₑ": {"in the ab plane": 0.89, "along c": 0.87}, "electron_density_of_states_mass_mₑ": 1.3, "effective_density_of_conduction_states_at_300_K_per_cm3": 3.6e+19, "conduction_bottom_at": "near k = (0, 0, 0.3)", "distance_to_the_next_conduction_band_eV": 0.21, "hole_mass_mₑ": 22, "hole_masses_by_direction_mₑ": {"in the ab plane": 28, "along c": 16}, "hole_density_of_states_mass_mₑ": 18, "effective_density_of_valence_states_at_300_K_per_cm3": 1.9e+21, "valence_top_at": "zone-boundary point k = (0.5, 0.5, 0)", "distance_to_the_next_valence_band_eV": 0.0}, "structure": {"cell": {"a": 15.719, "c": 11.017}, "sites": [["Ge", "6c", 0, 0, 0.1108], ["Ge", "18f", 0.0722, 0.1643, 0.1971], ["C", "18f", 0.0214, 0.7883, 0.7812], ["C", "18f", 0.0402, 0.8768, 0.3594], ["C", "18f", 0.0723, 0.5864, 0.7646], ["H", "18f", 0.0065, 0.7307, 0.8471], ["H", "18f", 0.0038, 0.7678, 0.0754], ["H", "18f", 0.0128, 0.7577, 0.6899], ["H", "18f", 0.0029, 0.5569, 0.8139], ["H", "18f", 0.0391, 0.1722, 0.641], ["H", "18f", 0.0581, 0.9378, 0.4211], ["H", "18f", 0.0589, 0.5452, 0.6804], ["H", "18f", 0.0747, 0.8359, 0.3937], ["H", "18f", 0.0974, 0.8466, 0.7922]], "relaxed_in": "r²SCAN+rVV10", "starting_structure": "a measured one from the Crystallography Open Database"}, "ground_state": {"method": "r²SCAN+rVV10", "program": "dft", "energy_above_hull_meV_per_atom": 75, "magnetic_order": "none"}, "notes_on_the_results": {"on_the_method": {"known_error": "We have no test on crystals of molecules or on bands as narrow as its holes', whose masses depend strongly on the functional, and whose real carriers often hop as small polarons."}}, "run_times": {"this_property": ["r²SCAN+rVV10 single point with band energies, 6 runs (80 atoms, 3×3×3 k-mesh): from 10 s (bands at 16 k-points) to 2.6 min (bands at 320 k-points) on 16 vCPUs, summing to 7.0 min.", "BoltzTraP2, band interpolation and Boltzmann transport (80 atoms, 5 bands, 268 irreducible k-points): 2 s on 4 vCPUs (Intel Xeon).", "Together these used 1.9 vCPU-hours."]}}